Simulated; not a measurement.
{"formula": "Li2AgBi3Se6", "space_group": "C2/m", "property": "spin–orbit splittings at the band edges", "method": {"name": "r²SCAN with spin–orbit coupling", "program": "dft", "known_error": "In our tests on 11 semiconductors with no atom heavier than tellurium, r²SCAN's split-off energies were typically 5% under the measured ones (in Carrier and Wei, arXiv:cond-mat/0403409), while its gaps are usually too narrow, and its spin splittings have had only one test against measurement (Sakano et al., arXiv:1205.3005)."}, "notes": ["The bands, and so the gap, were made self-consistent with spin–orbit coupling, with no atom moved.", "The crystal has an inversion, which with time reversal keeps every level twofold, so no band's spins are split.", "Coordinates of k are in the reciprocal axes of the conventional cell.", "The remaining notes are on the crystal's structure and ground state.", "r²SCAN puts Cu's and Ag's filled d levels too high, so such a compound's gap is typically 0.6 to 1.1 eV too narrow, and can close.", "With spin–orbit coupling a gap in r²SCAN is usually too narrow, so it needn't be nearer the real one than the gap without."], "caution": "Some of these results are doubtful; see the notes after them.", "structure": {"cell": {"a": 17.895, "b": 4.133, "c": 8.149, "beta": 102.08}, "sites": [["Li", "4i", 0.3341, 0, 0.6678], ["Ag", "2a", 0, 0, 0], ["Bi", "2c", 0, 0, 0.5], ["Bi", "4i", 0.3326, 0, 0.1662], ["Se", "4i", 0.1673, 0, 0.0952], ["Se", "4i", 0.169, 0, 0.5792], ["Se", "4i", 0.4951, 0, 0.7562]], "relaxed_in": "r²SCAN", "starting_structure": "a calculated one from the Alexandria database"}, "values": {"r²SCAN_gap_without_the_coupling_eV": 0.81, "r²SCAN_gap_with_the_coupling_eV": 0.36, "valence_top_at": "near k = (0.94, 0.2, −0.5)", "conduction_bottom_at": "zone-boundary point k = (1, 0, −0.5)", "valence_spin_splitting_meV": 0, "valence_spin_splitting_coefficient_α_eV_Å": 0, "conduction_spin_splitting_meV": 0, "conduction_spin_splitting_coefficient_α_eV_Å": 0}, "ground_state": {"method": "r²SCAN", "program": "dft", "energy_above_hull_meV_per_atom": 0, "magnetic_order": "none"}, "notes_on_the_results": {"notes": ["In so narrow a gap the coupling may have inverted the bands, which this calculation doesn't check.", "Without the coupling, neither edge is a threefold level that lies clear of the other bands, so no split-off energy is given."]}, "run_times": {"this_property": ["r²SCAN+SOC single point with band energies (12 atoms, 36 k-points, with a search for the band edges over many further k-points): 10 s on 16 vCPUs (AMD EPYC)."]}}